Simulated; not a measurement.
{"formula": "Sc3Ru2Zn", "space_group": "P-3m1", "property": "Mössbauer parameters", "of": {"nucleus": "99Ru"}, "method": {"name": "r²SCAN", "program": "dft", "known_error": "In our tests its isomer shifts missed 11 measured ones by 0.06 mm/s on average, of a range of 1.9."}, "notes": ["The parameters are for atoms at rest. Velocities are for the γ ray of 89.4 keV. The coupling is eQVzz, for the excited level's tabulated quadrupole moment Q of +231 mb (Stone, IAEA, INDC(NDS)-0833, 2021). A site's number counts its element's sites in the structure's order.", "The isomer shift is against Ru metal, from the density at the nucleus by a straight line that is fitted to the measured shifts of 11 sites. Four of those are complex ions, which we calculated in salts of our own choice. We haven't compared this nucleus's calculated couplings with measured ones."], "values": {"sites": {"Ru1": {"isomer_shift_mm_per_s": -0.11, "quadrupole_coupling_mm_per_s": 0.27, "Vzz_1e21_V_per_m2": 3.52, "asymmetry": 0, "Vzz_axis": "along c (towards a neighbouring Sc)"}, "Ru2": {"isomer_shift_mm_per_s": 0.13, "quadrupole_coupling_mm_per_s": -0.15, "Vzz_1e21_V_per_m2": -1.9, "asymmetry": 0, "Vzz_axis": "along c (towards a neighbouring Sc)"}, "Ru3": {"isomer_shift_mm_per_s": -0.01, "quadrupole_coupling_mm_per_s": 0.1, "Vzz_1e21_V_per_m2": 1.24, "asymmetry": 0, "Vzz_axis": "along c (towards a neighbouring Sc)"}}, "mean_isomer_shift_mm_per_s": 0.0}, "structure": {"cell": {"a": 4.577, "c": 11.152}, "sites": [["Sc", "2c", 0, 0, 0.2414], ["Sc", "2d", "1/3", "2/3", 0.0758], ["Sc", "2d", "1/3", "2/3", 0.5842], ["Ru", "1a", 0, 0, 0], ["Ru", "1b", 0, 0, 0.5], ["Ru", "2d", "1/3", "2/3", 0.8292], ["Zn", "2d", "1/3", "2/3", 0.327]], "relaxed_in": "r²SCAN", "starting_structure": "a guess, made by putting other elements into another crystal's structure, and relaxing or resizing it with learned potentials"}, "ground_state": {"method": "r²SCAN", "program": "dft", "energy_above_hull_meV_per_atom": 11, "magnetic_order": "none"}, "notes_on_the_results": {"notes": ["By Löwdin's projections, Ru1's d orbitals hold 7.63 electrons, and dxy + dx²−y² − (dxz + dyz)/2 − dz² is +0.03, with z along the axis of Vzz; Ru2's d orbitals hold 7.69 electrons, and dxy + dx²−y² − (dxz + dyz)/2 − dz² is −0.01, with z along the axis of Vzz; Ru3's d orbitals hold 7.65 electrons, and dxy + dx²−y² − (dxz + dyz)/2 − dz² is −0.01, with z along the axis of Vzz. These counts move charge from anions to cations, so they compare only between sites with like neighbours, and to about 0.03 electron. A positive imbalance makes Vzz more positive, but uneven p orbitals, which aren't counted, often outweigh it.", "The remaining notes are on the crystal's structure and ground state.", "Another structure of this formula, one built by analogy with a form of Sc₃MgRu₂, in space group P4/mmm, lies 9 meV per atom below the crystal."]}, "run_times": {"this_property": ["r²SCAN single point with electric field gradients (12 atoms, 1,125 k-points): 20 s on 16 vCPUs (Intel Xeon).", "r²SCAN single point with electric field gradients (12 atoms, 605 k-points): 41 s on 4 vCPUs (Intel Xeon).", "r²SCAN single point (12 atoms, 605 k-points): 59 s on 4 vCPUs (Intel Xeon).", "Together these used 12 vCPU-minutes."]}}